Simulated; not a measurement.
{"formula": "Sr8Rh5", "space_group": "Pm-3m", "property": "surface energy and work function", "of": {"face": "(1 0 0)", "termination": "half a plane of Rh, with 4 Sr at 1.83 Å beneath it as cut"}, "method": {"name": "r²SCAN on a slab", "program": "dft", "known_error": "In our r²SCAN tests, work functions were 0.2 eV too low on average and up to 0.7 (37 faces of 16 crystals), and five elements' mean surface energies within 21% of measurement; compounds' are untested."}, "notes": ["The surface stress is rough: in our test on one face of a metal, it went from 0.8 to 1.9 N/m with the mesh and the thickness.", "The cut leaves half of one plane on each side, and a face that ends in a whole plane can have very different values.", "The cut breaks 15.2 Sr–Rh (3.13 to 3.16 Å), 7.6 Sr–Sr (3.65 Å) and 1.9 Rh–Rh (3.63 Å) bonds per nm², for the two new faces together.", "The slab is bare and stoichiometric. A learned potential (PET-OMat) chose its cut and starting positions, from which r²SCAN relaxed it. A reconstruction may have been missed, and no other thickness was tried."], "values": {"surface_energy_J_per_m2": 0.73, "work_function_eV": 3.28, "tensile_surface_stress_averaged_over_directions_N_per_m": -1.2, "outer_atoms_move_out_from_slab_middle_A": {"Rh": -0.71}}, "structure": {"cell": {"a": 7.251}, "sites": [["Sr", "8g", 0.2517, 0.2517, 0.2517], ["Rh", "1a", 0, 0, 0], ["Rh", "1b", 0.5, 0.5, 0.5], ["Rh", "3c", 0, 0.5, 0.5]], "relaxed_in": "r²SCAN", "starting_structure": "a calculated one from the Materials Project", "slab": {"atoms": 52, "thickness_A": 14.5, "surface_cell": {"a": 7.25, "b": 14.5, "gamma": 90.0}}}, "ground_state": {"method": "r²SCAN", "program": "dft", "energy_above_hull_meV_per_atom": 113, "magnetic_order": "none"}, "notes_on_the_results": {"notes": ["Relaxing forms new Rh–Rh bonds of 2.76 Å in place of severed ones.", "Another cut of this face gives 0.8 J/m², as the mean of its two sides.", "Another cut of this face gives 0.7 J/m², as the mean of its two sides."]}, "run_times": {"this_property": ["The learned potential PET-OMat, first guess at the structure, which DFT may not use (13 atoms): 9 s on 4 vCPUs (Intel Xeon).", "The learned potential PET-OMat, screening and relaxations of candidate slabs, 3 runs (at most 112 atoms): from 82 s (1 face) to 9.2 min (8 faces) on 16 vCPUs, summing to 13 min.", "r²SCAN relaxation in a fixed cell, 8 runs (cell with vacuum): from 32 s (26 atoms, 25 k-points, 4 steps) to 3.1 min (78 atoms, 12 k-points, 6 steps) on 16 vCPUs, summing to 10 min.", "r²SCAN single point, 10 runs: from 21 s (26 atoms, 64 k-points, cell with vacuum) to 2.5 min (78 atoms, 24 k-points, cell with vacuum) on 16 vCPUs (AMD EPYC), summing to 12 min.", "r²SCAN single point, 3 runs (13 atoms): from 67 s (576 k-points) to 2.5 min (624 k-points) on 4 vCPUs (AMD EPYC), summing to 5.7 min.", "Together these used 9.7 vCPU-hours.", "These runs were for 8 cuts of its faces together."]}}